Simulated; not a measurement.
{"formula": "Sc3Au2Al3", "space_group": "P-62m", "property": "optical response and colour of a metal", "method": {"name": "r²SCAN", "program": "dft", "known_error": "In our tests on 21 metals, its reflectance near 633 nm missed the measured one by 4 percentage points in the median, but by 19 to 28 in copper, TiN and AuAl₂, and in an earlier test by 38 in VN."}, "notes": ["The spectrum is that of independent particles, without local fields or spin–orbit coupling. The free electrons' damping isn't calculated, but taken as 0.1 eV. The transitions between bands are smeared by 0.1 eV, and their lifetimes, which would smooth peaks and dips, are left out.", "A reflectance is a flat surface's at normal incidence, and the colour is that of its mirror reflection in daylight. They and ε are means over polarisations. The film is free-standing and has that mean ε, and the sunlight is AM1.5G. The sphere is far smaller than the wavelength, and a value for a range is a mean over photon energy.", "r²SCAN puts the filled d bands of Au too high, so any transitions from them begin too low, in a true metal by some tenths of an eV.", "The lowest plasmon is taken as the first energy at which ε₁ rises through zero with an ε₂ under 2, or under 5 if that zero is sharp. The strongest peak of energy loss can lie far higher. Over 8 eV ε₁ often grazes zero, so the plasmon can be many eV wide, and another zero could have counted. Its energy hasn't been tested against measurement."], "structure": {"cell": {"a": 7.174, "c": 3.459}, "sites": [["Sc", "3f", 0.4048, 0, 0], ["Au", "2d", "1/3", "2/3", 0.5], ["Al", "3g", 0.7708, 0, 0.5]], "relaxed_in": "r²SCAN", "starting_structure": "a calculated one from the Alexandria database"}, "values": {"unscreened_plasma_energy_of_free_electrons_eV": 4.13, "least_unscreened_plasma_energy_over_polarisations_eV": 3.01, "polarisation_of_plasmon_and_onset": "along c", "lowest_plasmon_eV": 13.59, "interband_onset_eV": null, "reflectance_percent": {"450 nm": 54, "550 nm": 56, "633 nm": 57, "650 nm": 57}, "permittivity_at_633_nm": {"ε1": -3.8, "ε2": 19}, "interband_ε2": {"0.5 eV": 61, "0.75 eV": 59, "1 eV": 53, "1.25 eV": 34, "1.5 eV": 26, "2 eV": 19, "3 eV": 10, "5 eV": 8.1}, "plasmonic_quality_−ε1/ε2_at_633_nm": 0.2, "colour_CIELAB": {"L*": 80, "a*": 0, "b*": 3, "C*": 3}, "sunlight_absorbed_by_an_opaque_piece_percent": 37, "daylight_through_a_10_nm_film_percent": 25, "width_of_hyperbolic_range_eV": 0.0, "absorption_of_a_small_sphere_in_water_um2_per_um3": {"400 to 700 nm": 19, "700 to 1350 nm": 4.3}, "mean_interband_ε2_from_800_to_2500_nm": 46}, "ground_state": {"method": "r²SCAN", "program": "dft", "energy_above_hull_meV_per_atom": 93, "magnetic_order": "none"}, "notes_on_the_results": {"notes": ["The free electrons' plasma energy is 4.13 eV (3.0 across c and 5.8 along c). The plasmon is given for light polarised along c, where the crystal conducts best. That polarisation's ε₁ first rises through zero at 2.51 eV, but with an ε₂ of 10 that is too damped to count as a plasmon. The lowest zero that is sharp, or has little loss, is the plasmon at 13.59 eV.", "For light polarised along c, the ε₂ of the transitions between bands is already over 1 at 0.3 eV, the lowest energy that is looked at, so no onset is given. A clear window, in which it stays under 1 just above the plasmon, is looked for only where the plasmon lies under 5 eV.", "At 633 nm, depending on the polarisation, it reflects 59% across c and 53% along c, a contrast of 6 points.", "The absorption of a small sphere of it in water has no strong, clear peak between 0.5 and 5 eV, but rises to 66 μm² per μm³ by 5 eV. The sphere's plasmon needs ε₁ near −3.5 and a small ε₂.", "From 0.32 eV to 1.05 eV, ε₁ is negative for one polarisation and positive for another, and that is the widest of several such stretches. But to count as hyperbolic it has to be larger in size than ε₂ in both, and no such range is 0.05 eV wide. Within that stretch it comes nearest at 0.44 eV, where ε is 22 + 81i across c and −129 + 79i along c."]}, "run_times": {"this_property": ["r²SCAN single point with independent-particle optics (8 atoms, 468 k-points, 102 bands, k·p interpolation between the k-points): 84 s on 4 vCPUs (Intel Xeon)."]}}